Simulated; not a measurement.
{"compound": "Os3(CO)12", "formula": "C12O12Os3", "g_per_mol": 906.8, "ligands_with_charges_guessed_from_their_bond_lengths": {"CO": "[C-]#[O+], bound by 1 C"}, "crystal": "The start is a measured structure (Churchill and de Boer, 1977, Inorganic Chemistry 16 878; COD 4343647). As it's used here, it's in P2_1/c and is made of molecules, with 4 C12O12Os3 in a primitive cell.", "method": "Plane-wave PAW DFT in VASP 6.6.1, at 520 eV, without spin–orbit coupling. rev-vdW-DF2 relaxed the crystal, with its cell and in its starting symmetry unless a mode at Γ proved clearly unstable, and the free molecule. r²SCAN-D4, r²SCAN+rVV10 and, in all but the dearest crystals, PBE0-D4 are single points on those structures. The compound is taken to stay this crystal and to evaporate whole: melting, other crystal forms, the loss of a ligand and decomposition weren't calculated, so a value doesn't show that it can be sublimed. Each molecule is in a cube that keeps it over 9 Å from its images, with a dipole correction. The crystal's k-mesh is 2×1×1 for its energies, in a primitive cell of 8.0×14.5×14.7 Å, and repeats over at least 10.5 Å for its relaxation. PBE0's exact exchange is cut off at 7 Å in both phases. No other size of molecule was tried in the vapour. Every method shares rev-vdW-DF2's harmonic vibrations. The crystal has no thermal expansion or disorder, which overstates the entropy of sublimation and the pressure. The gas is ideal, with one conformer and any mirror image. Above its melting point the real pressure is the liquid's, which is lower. The vibrations come from finite differences, of 0.015 Å in the gas and 0.015 Å in the crystal, in a cell of 216 atoms at one k-point, with Phonopy and no dipole–dipole correction. Imaginary modes count as real, and none as under 8 cm⁻¹.", "known_errors": ["In a check against measurements, rev-vdW-DF2 met our marks for enthalpies and temperatures, but missed our mark for changes between like compounds. They're mostly halides, carbonyls, cyclopentadienyls and β-diketonates, with no amide or alkoxide. Some vibrations, single points and gases' shapes were redone after its first scores.", "On 69 measured crystals the enthalpy's mean error was 13% in rev-vdW-DF2, 13% in r²SCAN-D4, 19% in r²SCAN+rVV10 and 11% in PBE0-D4, with biases of +8%, +3%, +17% and +3%. Part of that is the measurements', as two of one compound differ by 13% on average, in the 39 that have several. In rev-vdW-DF2 the change between 92 like pairs was off by 14 kJ/mol (81% of its mean size), with the right sign in 40 of the 53 changes of 10 kJ/mol or more.", "On 29, the kelvins at which a measured pressure is reached were off by 8%, 12%, 8% and 12%, in that order of methods, and the pressures by a mean 1.0, 1.6, 1.0 and 1.7 powers of ten. For the 16 metal-organics, hypothetical packings included, log10 of the calculated pressure over the measured one averaged +1.2, +1.9, +0.1 and +2.4, and 9 M(acac)3's entropies of sublimation were 12 to 20% too high, which r²SCAN+rVV10's high enthalpies offset.", "Hypothetical packings were off by 24% in 25 enthalpies and 15% in 6 temperatures, in rev-vdW-DF2. The worst temperature, ZrBr4's, was off by -44%.", "A second DFT program, our DFT code, repeated 44 early crystals' static energies on the same structures. It differed by a mean 1.5% in r²SCAN+rVV10, but was always lower in rev-vdW-DF2: by 4 to 7% for compounds with carbon, and by up to 18% for halides.", "In small crystals, 680 eV (six tested) or finer grids (five) moved the static energies by 0.6% at most. Another 3 Å on the least vacuum and the mesh's least repeat (eleven) moved them by up to 0.3%, or 2% in SbI3. A larger cell for the vibrations moved six crystals' entropies by up to 1.6%, and their lowest optical modes by up to 7%, but in 39 whose first cell had forces of over 0.04 eV/Å it moved the entropy by up to 6%, and in 17 of those a low mode by 10 to 58%. ", "For a random 30 early molecules of over 35 atoms, a longer search of the gas's shapes, from another seed, gained at most 0.6 kJ/mol (0.3% of the static energy). "], "spin": {"net_unpaired_electrons": "0", "about": "No other spin of the crystal's own molecule was calculated. The monomer's spin was chosen separately."}, "sublimation": [{"change": "Os3(CO)12, crystal → Os3(CO)12, gas", "static_energy_kJ_per_mol": {"rev-vdW-DF2": 118.2, "r²SCAN-D4": 125.8, "r²SCAN+rVV10": 142.8, "PBE0-D4": 128.8, "range": "24.6 kJ/mol, 19% of their mean size"}, "enthalpy_at_298_K_kJ_per_mol": {"rev-vdW-DF2": 112.5, "r²SCAN-D4": 120.0, "r²SCAN+rVV10": 137.1, "PBE0-D4": 123.1, "range": "24.6 kJ/mol, 20% of their mean size"}, "entropy_at_298_K_and_1_bar_J_per_mol_K": 263, "zero_point_change_kJ_per_mol": -5.8}, {"change": "1/3 Os3(CO)12, crystal → OsC4O4 (the monomer), gas", "static_energy_kJ_per_mol": {"rev-vdW-DF2": 186.7, "r²SCAN-D4": 196.3, "r²SCAN+rVV10": 207.6, "PBE0-D4": 212.4, "range": "25.7 kJ/mol, 13% of their mean size"}, "enthalpy_at_298_K_kJ_per_mol": {"rev-vdW-DF2": 180.5, "r²SCAN-D4": 190.1, "r²SCAN+rVV10": 201.4, "PBE0-D4": 206.2, "range": "25.7 kJ/mol, 13% of their mean size"}, "entropy_at_298_K_and_1_bar_J_per_mol_K": 210, "zero_point_change_kJ_per_mol": -5.6}], "vapour_pressure_over_the_crystal": {"°C": [25, 75, 125], "log10_Pa": {"r²SCAN-D4": [-2.3, 0.7, 3.0], "r²SCAN+rVV10": [-5.3, -1.8, 0.7], "PBE0-D4": [-2.8, 0.3, 2.6]}, "K_at_which_it_is_133_Pa_(1_Torr)": {"rev-vdW-DF2": 354, "r²SCAN-D4": 378, "r²SCAN+rVV10": 432, "PBE0-D4": 388, "range": "78 K, 20% of their mean size"}, "share_of_the_molecules_there": {"Os3(CO)12": {"rev-vdW-DF2": 1.0, "r²SCAN-D4": 1.0, "r²SCAN+rVV10": 1.0, "PBE0-D4": 1.0}, "OsC4O4 (the monomer)": {"rev-vdW-DF2": 1.6e-13, "r²SCAN-D4": 3.8e-13, "r²SCAN+rVV10": 3e-11, "PBE0-D4": 1.2e-14}}}, "parts_of_the_first_static_energy_kJ_per_mol": {"parting_the_rigid_molecules_in_rev-vdW-DF2": 126.8, "their_relaxing_in_the_gas_in_rev-vdW-DF2": -8.6, "the_D4_term_of_r²SCAN-D4": 83.0, "the_D4_term_of_PBE0-D4": 148.2}, "in_rev-vdW-DF2": {"mean_bonds_Å": {"measured": {"Os–C": 1.929, "Os–Os": 2.877}, "relaxed_crystal": {"Os–C": 1.937, "Os–Os": 2.916}, "gas": {"Os–C": 1.939, "Os–Os": 2.899}}, "crystal": {"density_g_per_cm3": 3.61, "short_contacts_between_molecules_Å": {"O···C": 3.13, "O···O": 2.93, "C···C": 3.56, "Os···O": 4.05}, "lowest_optical_modes_at_Γ_cm-1": "20 21 25 26 27 30 31 31 34 34 37 38", "space_group": "P2_1/c", "hall_symbol": "-P 2ybc", "cell_Å_and_degrees": [7.999, 14.68, 15.179, 90.0, 110.59, 90.0], "fractional_sites": "Os 0.1411 0.9196 0.8405; Os 0.2661 0.8280 0.7049; Os 0.2811 0.0265 0.7204; O 0.5173 0.8950 0.9936; O 0.0286 0.7497 0.9240; O 0.7540 0.9312 0.6948; O 0.0622 0.0836 0.9465; O 0.1908 0.6358 0.7620; O 0.6513 0.8150 0.8516; O 0.8811 0.8353 0.5558; O 0.4182 0.7981 0.5465; O 0.2230 0.2135 0.7961; O 0.9033 0.0404 0.5655; O 0.6614 0.0189 0.8727; O 0.4549 0.0678 0.5727; C 0.3813 0.9055 0.9333; C 0.0690 0.8145 0.8927; C 0.9013 0.9280 0.7451; C 0.0921 0.0214 0.9071; C 0.2189 0.7081 0.7391; C 0.5070 0.8240 0.7987; C 0.0226 0.8363 0.6125; C 0.3608 0.8108 0.6058; C 0.2457 0.1431 0.7670; C 0.0415 0.0313 0.6243; C 0.5178 0.0174 0.8172; C 0.3876 0.0518 0.6270"}, "gas": {"Os3(CO)12": {"search": "The learned potential OrbMol-v2 relaxed 40 shaken starts, with any groups turned, and no other isomer tried. DFT relaxed the shape that it has in the crystal's start, and the potential's lowest. They ended within 0.3 kJ/mol.", "ligand_atoms_at_bonding_distance": "Os has 4 C (×3)", "dipole_D": 0.03, "symmetry_within_0.3_Å": {"symmetry_number": 6, "is_chiral": true}, "lowest_modes_cm-1": "26 33 33 36 44 44 67 67 71 71 71 77", "structure_Å": "Os -0.624 1.424 0.619; Os -0.881 -0.885 -1.114; Os 1.505 -0.539 0.495; O -2.634 -0.259 2.303; O -2.936 3.154 -0.449; O 1.430 3.005 -1.109; O 0.242 2.993 3.122; O -3.879 -0.713 -1.792; O -1.448 -2.999 1.103; O -0.251 1.292 -3.252; O 0.076 -3.107 -3.018; O 3.747 1.013 1.923; O 2.644 0.269 -2.290; O 0.259 -1.309 3.244; O 2.750 -3.341 0.214; C -1.858 0.316 1.662; C -2.084 2.486 -0.031; C 0.683 2.367 -0.495; C -0.064 2.417 2.163; C -2.744 -0.757 -1.557; C -1.213 -2.177 0.321; C -0.446 0.510 -2.420; C -0.289 -2.290 -2.280; C 2.891 0.422 1.411; C 2.169 -0.004 -1.269; C 0.666 -1.012 2.201; C 2.291 -2.278 0.293"}, "OsC4O4 (the monomer)": {"search": "The learned potential OrbMol-v2 relaxed 64 shaken starts, with its groups turned and its ligands swung about the metal. DFT relaxed the shape that it has in the crystal's start, and the potential's lowest. They ended within 0.3 kJ/mol.", "net_unpaired_electrons": 0, "ligand_atoms_at_bonding_distance": "Os has 4 C", "dipole_D": 0.01, "symmetry_within_0.3_Å": {"symmetry_number": 4}, "lowest_modes_cm-1": "46 64 76 76 86 358 358 358 436 436 459 482", "structure_Å": "Os 0.000 0.000 0.000; O 2.648 0.603 1.451; O -0.175 2.618 -1.611; O -1.018 -1.892 -2.205; O -1.455 -1.329 2.365; C 1.592 0.476 0.985; C -0.001 1.596 -1.088; C -0.766 -1.129 -1.367; C -0.825 -0.943 1.470"}}}, "run_times": ["r²SCAN single point on a molecule, to choose its spin, in VASP, 3 runs (9 to 27 atoms): 135 to 815 s each on 16 vCPUs (AMD EPYC, Intel Xeon).", "rev-vdW-DF2 relaxation of a crystal and its cell in VASP (108 atoms): 6,057 s on 16 vCPUs (AMD EPYC).", "rev-vdW-DF2 force constants of a crystal by finite differences in VASP, 14 runs (216 atoms): 2,347 to 4,622 s each on 32 vCPUs (AMD EPYC, Intel Xeon).", "phonons and free energies from the force constants, in Phonopy (108 atoms): 4 s on 4 vCPUs (AMD EPYC).", "single points on a crystal, up to r²SCAN+rVV10, in VASP (108 atoms): 703 s on 16 vCPUs (AMD EPYC).", "single points on a crystal, up to PBE0, in VASP (108 atoms): 2,433 s on 16 vCPUs (AMD EPYC).", "rev-vdW-DF2 single point on a molecule in its crystal's shape, in VASP (27 atoms): 137 s on 16 vCPUs (AMD EPYC).", "a search of a molecule's shapes, with the learned potential OrbMol-v2, 5 runs (9 to 27 atoms): 19 to 180 s each on 8 vCPUs (AMD EPYC).", "rev-vdW-DF2 relaxation of a molecule in VASP, 6 runs (9 to 27 atoms): 395 to 3,899 s each on 16 vCPUs (AMD EPYC, Intel Xeon).", "rev-vdW-DF2 force constants of a molecule by finite differences in VASP, 2 runs (9 to 27 atoms): 485 to 1,655 s each on 16 vCPUs (AMD EPYC).", "single points on a molecule, up to r²SCAN+rVV10, in VASP, 3 runs (9 to 27 atoms): 177 to 421 s each on 16 vCPUs (AMD EPYC).", "single points on a molecule, up to PBE0, in VASP, 2 runs (9 to 27 atoms): 89 to 255 s each on 16 vCPUs (AMD EPYC)."]}